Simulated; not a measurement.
{"formula": "Na2CrHfS4", "space_group": "P2/m", "property": "altermagnetism and spin splitting", "method": {"name": "r²SCAN", "program": "dft", "known_error": "Its classing of a given order agreed with a second analysis for all 137 antiferromagnets in our tests, so it is as sure as the calculated order and structure."}, "notes": ["These values belong to the calculated collinear order, which may well not be the real one, and another order would have others.", "The values leave out spin–orbit coupling.", "The remaining notes are on the crystal's structure and ground state.", "Without a U, r²SCAN can turn an insulating sulfide or selenide with moments into a metal, as r²SCAN did GaV₄S₈ in our tests, though most such metals had no gap in HSE06 either.", "r²SCAN can give a metal moments that are too large, or that the real one lacks, and can choose the wrong order.", "r²SCAN puts the magnetic metals Cr, Fe and Co too low in energy beside many of their compounds, so this crystal's energy above the hull may be too high."], "values": {"is_altermagnet": false, "largest_spin_moment_within_a_sphere_μB": 3.39}, "structure": {"cell": {"a": 6.572, "b": 3.652, "c": 6.968, "beta": 109.88}, "sites": [["Na", "1a", 0, 0, 0], ["Na", "1e", 0.5, 0.5, 0], ["Cr", "1f", 0, 0.5, 0.5], ["Hf", "1g", 0.5, 0, 0.5], ["S", "2m", 0.2333, 0, 0.7016], ["S", "2n", 0.2751, 0.5, 0.2715]], "relaxed_in": "r²SCAN", "starting_structure": "a calculated one from the Alexandria database"}, "ground_state": {"method": "r²SCAN", "program": "dft", "energy_above_hull_meV_per_atom": 33, "magnetic_order": "antiferromagnetic"}, "notes_on_the_results": {"notes": ["In the calculated order, spins are opposed in all of the Cr–Cr pairs at 3.65 Å. The real crystal's pattern can be another.", "It isn't an altermagnet, since a translation takes one spin's atoms to the other's, which makes the two spins' bands the same at every k-point. None of the orders that were searched is one."]}}